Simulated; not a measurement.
{"formula": "Ba2ThPuS6", "space_group": "P2_1/c", "property": "orbital make-up of the electronic states", "method": {"name": "r²SCAN+rVV10, with Löwdin's projections of the states", "program": "our DFT code", "known_error": "In our tests on 61 crystals, our DFT code and VASP agreed within 0.05 eV on a centre and 1 point on a share nine times in ten, but another choice of orbitals often changes a share by 10 to 60% of itself, and typically moves a centre by 0.1 eV, or by 0.3 for an early metal's d and 0.7 for a metal's p."}, "notes": ["Our DFT code projects the states on free atoms' orbitals, made orthogonal by Löwdin's method, and our own script averages over energy, so counts and shares are approximate.", "A shell's centre is the mean energy of the middle 80% of its filled states, over all its element's atoms, and its marks are the means around their 10% and 90% points. Its count includes its share of the bonds, so a formally empty shell has one too.", "Energies are from the valence-band top, and states are counted down to −12 eV, or −17 for Ba 5p, Th 6d, Pu 6d and S 3p. A shell may have gaps between its marks, so its centre is a mean and needn't be a level. Weight in a distant band can pull a mark far out, and the centre too.", "In reality the 5f states of Pu are much changed by spin–orbit coupling and by correlation, which are left out, so their figures are only a rough guide.", "The shares of the highest filled and the lowest empty state are means over any states that are degenerate with them. Those within 0.3 eV can differ, since a flatter band nearby can outweigh that state.", "In reality the 5f states of Th and Pu are much changed by spin–orbit coupling and by correlation, which are left out, so their figures are only a rough guide.", "The rest of the states lies in shells that aren't named, such as most elements' outer s, or in no orbital, as between the atoms. Most metals' empty p shells aren't projected on, so their neighbours' counts and shares take in part of that weight.", "The empty d shell of Ba is projected on for the shares, and not for the counts.", "The d shells of Ba, Th and Pu are wide enough to take in part of the neighbours' states, so their weight in the filled states can be too high.", "The f shell of Th is empty in the free atom, so its count is mixed in from other states, and its weight in the filled states depends much on the projection.", "These states are calculated without spin–orbit coupling, which would split Ba 5p, Th 5f and Th 6d.", "The remaining notes are on the crystal's structure and ground state.", "A partly filled 5f shell has several states in r²SCAN, and a calculation can end in one that is up to 0.1 eV per atom above the lowest, with another gap and another ranking of the magnetic orders.", "r²SCAN puts the filled 5f levels of plutonium too high and the empty ones too low, so the real gap may be much wider than r²SCAN's.", "r²SCAN+rVV10 can choose the wrong magnetic order, or give one to a crystal that really has none."], "caution": "The crystal's structure or ground state is in some doubt; see the notes after the results.", "structure": {"cell": {"a": 7.207, "b": 7.599, "c": 12.652, "beta": 124.46}, "sites": [["Ba", "4e", 0.2702, 0.0658, 0.7508], ["Th", "2a", 0, 0, 0], ["Pu", "2d", 0.5, 0, 0.5], ["S", "4e", 0.1597, 0.0295, 0.2543], ["S", "4e", 0.2539, 0.6979, 0.0513], ["S", "4e", 0.3562, 0.203, 0.0476]], "relaxed_in": "r²SCAN+rVV10", "starting_structure": "a calculated one from the Alexandria database"}, "values": {"filled_shells": {"Ba 5p": {"electrons_per_atom": 6.0, "centre_eV": -12.03, "lower_mark_eV": -12.5, "upper_mark_eV": -10.9}, "Th 6d": {"electrons_per_atom": 2.3, "centre_eV": null, "lower_mark_eV": null, "upper_mark_eV": -1.3}, "Th 5f": {"electrons_per_atom": 0.7, "centre_eV": -1.23, "lower_mark_eV": -4.1, "upper_mark_eV": -0.5}, "Pu 6d": {"electrons_per_atom": 2.5, "centre_eV": null, "lower_mark_eV": null, "upper_mark_eV": -1.6}, "Pu 5f": {"electrons_per_atom": 5.0, "centre_eV": -1.2, "lower_mark_eV": -2.1, "upper_mark_eV": -0.3}, "S 3p": {"electrons_per_atom": 4.8, "centre_eV": -1.63, "lower_mark_eV": -2.9, "upper_mark_eV": -0.6}}, "shares_within_0.3_eV_of_the_valence_band_top_percent": {"S 3p": 47, "Pu 5f": 45, "Th 5f": 2, "Ba 5d": 1, "Th 6d": 1, "the rest": 3}, "shares_within_0.3_eV_of_the_conduction_band_bottom_percent": {"Pu 5f": 83, "S 3p": 11, "Th 6d": 2, "Ba 5d": 1, "Th 5f": 1, "the rest": 2}, "shares_of_the_highest_filled_state_percent": {"Pu 5f": 50, "S 3p": 42, "Th 5f": 5, "the rest": 2}, "shares_of_the_lowest_empty_state_percent": {"Pu 5f": 89, "S 3p": 6, "Th 6d": 3, "Ba 5d": 1, "the rest": 1}, "other_spins_edge_below_the_valence_band_top_eV": 0.38, "other_spins_edge_above_the_conduction_band_bottom_eV": 1.12, "top_and_bottom_have_opposite_spins": false}, "ground_state": {"method": "r²SCAN+rVV10", "program": "our DFT code", "energy_above_hull_meV_per_atom": 34, "magnetic_order": "ferromagnetic", "kind_of_order_is_decided_in_this_method": false}, "notes_on_the_results": {"notes": ["Part of Th 6d lies far down, among the s bands, which pull its lower mark down to −11.5 eV, and can pull its centre too, which comes out at −3.63 eV, so neither is given as a value.", "Part of Pu 6d lies far down, among the s bands, which pull its lower mark down to −11.7 eV, and can pull its centre too, which comes out at −4.26 eV, so neither is given as a value.", "The highest energy at which Ba 5p holds most of the states is −11.85 eV, with no empty range between that and the next filled states.", "The remaining notes are on the crystal's structure and ground state.", "The ground state's moments on plutonium are the spins alone, without the orbital moments that spin–orbit coupling brings. The real moments on plutonium, and their order, may be quite different, or they may vanish.", "The magnetic order is undecided, since the lowest states are too close to rank with confidence. The spins lie 7.2 Å or more apart and hardly couple, so they would be paramagnetic at all but the lowest temperatures.", "The gap depends on the order: in r²SCAN+rVV10 and on the same k-points, another state, with opposed spins and no net moment, has a gap that is 0.06 eV wider."]}, "run_times": {"this_property": ["Our DFT code, r²SCAN+rVV10 single point with density of states, 2 runs (20 atoms, 48 k-points, 384-point k-mesh for the density of states, spin-polarised): 5.8 min each on 16 vCPUs (Intel Xeon).", "Of these, the runs added for the analysis of the shells (methods run: r²SCAN+rVV10) used 93 vCPU-minutes.", "Of these, the runs added for the analysis of the band edges (methods run: r²SCAN+rVV10) used 92 vCPU-minutes.", "A calculation may also rest on runs that weren't added for it."]}}